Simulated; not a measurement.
{"formula": "Cs2MnS2", "space_group": "Ibam", "property": "Bader charges", "method": {"name": "r²SCAN+rVV10, with Bader's analysis of the density", "program": "our DFT code", "known_error": "In our tests on over 100 crystals, our DFT code's and VASP's mean charges of an element differed by 0.01 e in the median, and by about 0.3 e at most, in perchlorates, where our DFT code's match a calculation with all the electrons."}, "notes": ["A Bader charge is not an oxidation state: in a salt it's usually smaller, and in an alloy it also counts how the atoms share the space.", "Our own script averages the atoms' charges, and gives any maximum of the density on a bond between two like atoms of a non-metal or metalloid to those atoms.", "The remaining notes are on the crystal's structure and ground state.", "Without a U, the gap in r²SCAN+rVV10 of a compound with moments on an open d shell can be several times too narrow.", "r²SCAN+rVV10 can choose the wrong magnetic order, or give one to a crystal that really has none."], "structure": {"cell": {"a": 7.318, "b": 13.806, "c": 6.317}, "sites": [["Cs", "8j", 0.1588, 0.3492, 0], ["Mn", "4a", 0, 0, 0.25], ["S", "8j", 0.1763, 0.0945, 0]], "relaxed_in": "r²SCAN+rVV10", "starting_structure": "a calculated one from the Materials Project"}, "values": {"mean_charges_e": {"Cs": 0.77, "Mn": 1.13, "S": -1.34}, "mean_basin_volumes_Å3": {"Cs": 38.0, "Mn": 12.9, "S": 35.1}}, "ground_state": {"method": "r²SCAN+rVV10", "program": "our DFT code", "energy_above_hull_meV_per_atom": 0, "magnetic_order": "antiferromagnetic"}, "run_times": {"this_property": ["Our DFT code, r²SCAN+rVV10 single point with Bader charges (10 atoms, 135 k-points, spin-polarised): 36 s on 16 vCPUs (AMD EPYC)."]}}